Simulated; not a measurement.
{"material": "amorphous SiO₂/largely crystalline HfO₂ with an oxide layer of 75% Li and 25% Mo", "family": "dipole layers between amorphous silica and largely crystalline hafnia", "design": {"dopant": "Mo", "codopant": "Li", "share": 75}, "added_cations_1e14_per_cm2": {"Li": 5.44, "Mo": 1.81}, "method": "Learned potentials made this structure. NEP89 quenched the two films, and PET-MAD relaxed them, and then, with every mass set to 25 u, melted the middle of the stack at 5000 K, held it at 3200 K for 4.5 ps, cooled it to 1400 K in 9 ps and then to 100 K, and relaxed it. r²SCAN at 500 eV (PAW, Γ point, dipole correction) then relaxed it for up to 12 steps, towards 0.12 eV/Å. Atoms tagged 0 stayed where the potentials put them, and those tagged 2 moved as one body. The undoped stacks' and crystalline oxides' values were calculated beforehand in the DFT code, with the same PAW files. A threshold shift is the vacuum step of a blank, which is the same stack with a layer of HfO₂, less this stack's.", "check_against_measurements": "This method missed its check: for six elements, differences between mean shifts were 0.32 V off, where 0.25 was allowed and predicting no change gives 0.44. That supports a large change's direction, and not its size. The other quantities are unchecked. No measured shift was compared for Li. No measured shift was compared for Mo.", "limits": "There is no silicon channel, gate metal or fixed charge, and the layer was put at the interface by hand. The potentials have no explicit long-range electrostatics. PET-MAD's energies favour large dipoles more than r²SCAN's do, so it probably exaggerates differences between layers. The slab's free faces can set its gap. The melt's height is fixed by an assumed volume for each oxide, which the added thickness mostly repeats.", "note": "This is one small glass. Its step scatters from glass to glass by 0.6 to 1.2 V, depending on the layer, so only the mean of many is a prediction. A state's shares are as the DFT code divides it among the atoms, and another division would give other shares.", "zero_of_the_shifts": "The blank only adds HfO₂ to HfO₂, which should shift nothing, yet its vacuum step lies 0.26 ± 0.05 V from that of the stack with no layer, for an unknown cause. So the zero of these shifts is unsure by about that much, and those from the blank were mostly more negative than the measured ones.", "threshold_shift_of_all_cells_V": {"mean": -0.818, "standard_error": 0.082, "cells": 128, "mean_from_the_stack_with_no_layer": -0.553}, "r2SCAN": {"vacuum_step_hafnia_less_silica_eV": -1.96, "slab_gap_eV": 2.319, "highest_filled_state_shares": {"O": 0.93, "Si": 0.04, "Hf": 0.0, "Li": 0.02, "Mo": 0.0}, "lowest_empty_state_shares": {"O": 0.39, "Si": 0.01, "Hf": 0.02, "Li": 0.01, "Mo": 0.57}, "threshold_shift_V": 0.376, "largest_force_left_eV_per_angstrom": 0.396, "dopants": {"Li": {"effective_coordination_number": 3.84, "oxygen_bond_angstrom": 2.014, "share_of_its_oxygens_on_Si": 0.24, "share_of_its_oxygens_on_Hf": 0.81}, "Mo": {"effective_coordination_number": 4.29, "oxygen_bond_angstrom": 1.834, "share_of_its_oxygens_on_Si": 0.18, "share_of_its_oxygens_on_Hf": 0.64}}, "Si_O_Si_bridges": 44, "oxygens_on_one_Si": 8, "O_O_bonds": 0}, "structure_from_the_learned_potentials": {"cell_angstrom": [10.5, 10.5, 28.0], "elements": "O O Si O O O O Si O O O Si O O O Si O Si Si O O O O O O O Si O Si Si O O O Si O O Si O Si O Si O O O O Si O O Si O Si O O O O Si O O Si O O Si Si O O Si Si O Si Si O O O Hf O Hf O Hf Hf Hf Hf Hf O O O O O Hf O O O O O O O Hf O Hf O Hf O Hf O O Hf O Hf O Hf O O O Hf O O O O Hf O O O O O Hf O Hf Hf O O O Hf O Hf O O O O Hf O Hf O O O O Li Li O O Li O O O O O Mo Li O Li Mo Li O", "tags": "01110110011110011111010011011001010100000110011000001100011110110000110111122212122222121112121122212221112212111122212212121121121111112222212111111111111111111", "positions_angstrom": [[8.967, 6.445, 8.299], [3.891, 6.983, 18.951], [2.484, 4.994, 12.308], [5.008, 6.752, 9.869], [9.405, 0.626, 8.185], [8.858, 7.151, 13.029], [9.221, 5.032, 10.429], [9.169, 3.607, 6.43], [5.308, 5.463, 5.472], [6.006, 3.333, 13.245], [7.114, 8.979, 12.479], [7.614, 7.462, 12.037], [2.294, 9.364, 12.616], [7.286, 8.563, 8.063], [1.901, 3.538, 7.712], [1.074, 1.726, 10.986], [8.576, 0.024, 10.767], [2.083, 4.401, 9.184], [9.709, 10.354, 9.586], [2.919, 9.448, 9.872], [4.008, 9.13, 7.552], [3.709, 4.617, 9.173], [6.119, 5.39, 7.904], [0.86, 5.498, 8.973], [4.013, 0.535, 11.604], [6.882, 1.026, 12.49], [3.455, 10.267, 8.548], [1.419, 5.518, 13.433], [3.404, 9.558, 11.415], [6.698, 5.622, 6.352], [3.082, 10.198, 5.39], [0.601, 0.337, 10.246], [2.336, 0.606, 7.724], [7.979, 10.365, 12.267], [7.866, 4.524, 6.005], [10.356, 2.746, 10.577], [9.377, 0.523, 6.559], [7.292, 7.122, 5.997], [1.704, 3.716, 6.11], [3.676, 7.601, 5.257], [1.979, 0.696, 6.129], [1.216, 1.647, 12.544], [4.57, 8.494, 11.751], [3.804, 6.419, 7.436], [4.608, 0.813, 9.07], [4.707, 3.837, 14.044], [5.254, 2.633, 10.87], [8.884, 2.026, 6.106], [8.414, 7.812, 8.974], [9.402, 3.874, 8.016], [4.685, 5.792, 8.628], [0.396, 0.261, 5.981], [1.912, 4.468, 10.896], [3.368, 3.844, 13.092], [2.661, 4.949, 5.547], [9.754, 5.168, 8.92], [0.123, 4.007, 5.748], [3.59, 6.155, 12.054], [6.479, 2.503, 11.947], [7.768, 3.064, 11.19], [7.861, 7.508, 10.454], [7.172, 8.71, 6.429], [9.25, 3.689, 11.321], [2.535, 2.134, 10.199], [8.358, 9.813, 6.06], [4.127, 9.036, 5.936], [3.829, 6.07, 5.854], [2.122, 2.226, 5.553], [4.856, 6.932, 11.461], [4.097, 1.622, 10.412], [5.762, 9.239, 5.763], [9.708, 8.784, 9.178], [10.053, 6.73, 15.596], [10.171, 5.002, 14.42], [0.415, 9.428, 18.991], [3.917, 9.335, 21.209], [0.415, 5.454, 22.689], [2.164, 1.499, 22.312], [3.911, 8.36, 17.396], [7.412, 4.091, 21.219], [5.638, 5.697, 18.62], [2.165, 6.751, 22.317], [9.155, 5.502, 20.737], [7.417, 7.899, 22.743], [9.153, 0.251, 20.726], [0.415, 7.897, 22.739], [5.233, 6.852, 16.89], [0.414, 4.088, 21.214], [7.44, 9.365, 19.115], [1.979, 0.704, 14.944], [3.852, 9.795, 19.039], [5.668, 8.221, 20.928], [3.981, 4.426, 19.017], [2.164, 5.5, 20.733], [0.184, 6.742, 18.413], [0.567, 8.21, 17.016], [7.412, 2.646, 22.741], [7.414, 9.337, 21.209], [9.161, 2.975, 20.925], [9.085, 5.405, 18.551], [9.164, 8.221, 20.925], [0.414, 9.336, 21.21], [7.409, 0.204, 22.683], [0.539, 4.288, 19.08], [9.251, 8.415, 14.646], [2.164, 9.57, 17.094], [9.16, 1.501, 22.311], [5.663, 2.975, 20.927], [1.973, 0.336, 18.607], [5.666, 5.503, 20.735], [5.03, 1.933, 18.184], [5.828, 4.431, 17.003], [0.608, 3.149, 17.29], [9.506, 4.044, 12.852], [3.916, 0.201, 22.682], [2.166, 2.972, 20.922], [0.415, 2.644, 22.734], [9.062, 10.482, 18.464], [5.662, 0.252, 20.723], [3.915, 7.896, 22.739], [7.334, 4.451, 19.191], [2.165, 8.222, 20.925], [9.148, 9.175, 16.779], [5.666, 6.75, 22.322], [3.52, 8.304, 15.203], [4.0, 3.248, 17.233], [5.662, 1.497, 22.312], [9.235, 3.951, 17.272], [0.078, 1.342, 18.134], [0.406, 0.204, 22.682], [5.87, 0.243, 18.559], [4.406, 10.451, 14.109], [2.147, 5.784, 18.6], [7.55, 6.417, 17.577], [5.556, 9.508, 17.052], [0.498, 3.459, 15.283], [7.411, 5.454, 22.699], [9.163, 6.752, 22.321], [3.911, 2.644, 22.741], [3.915, 4.088, 21.216], [2.162, 0.249, 20.729], [7.622, 1.23, 18.034], [3.914, 5.454, 22.691], [7.932, 5.055, 15.111], [5.719, 8.98, 14.044], [1.955, 2.495, 14.069], [5.151, 5.357, 14.592], [2.247, 7.044, 16.967], [0.336, 0.443, 13.652], [6.252, 6.567, 12.223], [4.236, 2.935, 15.271], [2.252, 4.468, 17.082], [9.081, 10.187, 13.458], [7.098, 7.601, 15.132], [6.561, 5.956, 15.711], [2.639, 6.539, 15.124], [0.631, 8.896, 14.924], [7.225, 8.366, 17.26], [2.846, 9.804, 14.38], [7.365, 3.094, 17.734], [2.416, 2.0, 17.631]]}, "structure_after_r2SCAN": {"cell_angstrom": [10.5, 10.5, 28.0], "elements": "O O Si O O O O Si O O O Si O O O Si O Si Si O O O O O O O Si O Si Si O O O Si O O Si O Si O Si O O O O Si O O Si O Si O O O O Si O O Si O O Si Si O O Si Si O Si Si O O O Hf O Hf O Hf Hf Hf Hf Hf O O O O O Hf O O O O O O O Hf O Hf O Hf O Hf O O Hf O Hf O Hf O O O Hf O O O O Hf O O O O O Hf O Hf Hf O O O Hf O Hf O O O O Hf O Hf O O O O Li Li O O Li O O O O O Mo Li O Li Mo Li O", "tags": "01110110011110011111010011011001010100000110011000001100011110110000110111122212122222121112121122212221112212111122212212121121121111112222212111111111111111111", "positions_angstrom": [[8.967, 6.445, 8.299], [3.989, 6.496, 18.591], [2.485, 4.946, 12.245], [4.933, 6.761, 9.873], [9.405, 0.626, 8.185], [8.869, 7.029, 12.803], [9.27, 5.007, 10.45], [9.169, 3.607, 6.43], [5.308, 5.463, 5.472], [6.164, 3.29, 13.121], [7.173, 8.93, 12.423], [7.546, 7.408, 11.951], [2.282, 9.327, 12.594], [7.286, 8.563, 8.063], [1.901, 3.538, 7.712], [1.139, 1.686, 10.893], [8.652, 0.009, 10.769], [2.087, 4.408, 9.155], [9.748, 10.334, 9.563], [2.939, 9.477, 9.891], [4.008, 9.13, 7.552], [3.717, 4.604, 9.154], [6.119, 5.39, 7.904], [0.86, 5.498, 8.973], [4.021, 0.562, 11.655], [6.993, 0.979, 12.486], [3.455, 10.267, 8.548], [1.422, 5.275, 13.435], [3.414, 9.582, 11.44], [6.698, 5.622, 6.352], [3.082, 10.198, 5.39], [0.663, 0.303, 10.16], [2.336, 0.606, 7.724], [8.056, 10.283, 12.254], [7.866, 4.524, 6.005], [10.43, 2.708, 10.475], [9.377, 0.523, 6.559], [7.292, 7.122, 5.997], [1.704, 3.716, 6.11], [3.676, 7.601, 5.257], [1.979, 0.696, 6.129], [1.302, 1.6, 12.445], [4.589, 8.53, 11.74], [3.804, 6.419, 7.436], [4.608, 0.813, 9.07], [4.796, 3.762, 13.804], [5.346, 2.566, 10.812], [8.884, 2.026, 6.106], [8.414, 7.812, 8.974], [9.402, 3.874, 8.016], [4.685, 5.792, 8.628], [0.396, 0.261, 5.981], [1.897, 4.446, 10.845], [3.534, 3.806, 12.788], [2.661, 4.949, 5.547], [9.754, 5.168, 8.92], [0.123, 4.007, 5.748], [3.462, 6.247, 12.064], [6.597, 2.416, 11.84], [7.857, 2.955, 11.035], [7.759, 7.453, 10.376], [7.172, 8.71, 6.429], [9.317, 3.605, 11.246], [2.592, 2.127, 10.152], [8.358, 9.813, 6.06], [4.127, 9.036, 5.936], [3.829, 6.07, 5.854], [2.122, 2.226, 5.553], [4.78, 6.959, 11.465], [4.131, 1.606, 10.413], [5.762, 9.239, 5.763], [9.717, 8.758, 9.188], [10.064, 6.388, 15.466], [10.222, 4.526, 14.499], [0.551, 8.937, 18.655], [4.045, 8.824, 20.842], [0.544, 4.942, 22.322], [2.292, 0.987, 21.945], [3.994, 7.93, 17.006], [7.54, 3.58, 20.852], [5.784, 5.287, 18.298], [2.293, 6.239, 21.95], [9.283, 4.99, 20.37], [7.545, 7.387, 22.377], [9.281, -0.261, 20.359], [0.543, 7.385, 22.372], [5.527, 6.636, 16.715], [0.543, 3.576, 20.847], [7.542, 8.916, 18.73], [1.352, 0.348, 14.941], [3.981, 9.332, 18.648], [5.796, 7.709, 20.561], [4.113, 3.953, 18.694], [2.292, 4.989, 20.366], [0.332, 6.248, 18.197], [0.623, 7.687, 16.77], [7.54, 2.134, 22.374], [7.542, 8.825, 20.842], [9.289, 2.463, 20.558], [9.246, 4.905, 18.168], [9.292, 7.709, 20.558], [0.542, 8.824, 20.843], [7.537, -0.308, 22.316], [0.605, 3.733, 18.721], [9.393, 8.172, 14.361], [2.228, 9.192, 16.678], [9.288, 0.989, 21.944], [5.791, 2.463, 20.56], [2.083, -0.124, 18.264], [5.794, 4.991, 20.368], [5.358, 1.586, 17.736], [5.88, 4.114, 16.67], [0.834, 2.623, 16.912], [9.556, 3.782, 12.819], [4.044, -0.31, 22.315], [2.294, 2.46, 20.555], [0.543, 2.133, 22.367], [9.201, 10.057, 18.138], [5.79, -0.26, 20.356], [4.043, 7.384, 22.372], [7.516, 3.904, 18.794], [2.293, 7.71, 20.558], [9.336, 8.852, 16.451], [5.794, 6.238, 21.955], [3.641, 8.099, 14.916], [4.148, 2.854, 16.905], [5.791, 0.985, 21.945], [9.627, 3.774, 16.583], [0.248, 0.895, 17.877], [0.535, -0.308, 22.315], [6.002, -0.186, 18.173], [3.95, 10.595, 14.442], [2.284, 5.321, 18.268], [7.727, 5.988, 17.33], [5.62, 9.224, 16.586], [0.749, 2.873, 14.914], [7.54, 4.943, 22.332], [9.292, 6.24, 21.954], [4.04, 2.132, 22.374], [4.043, 3.576, 20.849], [2.29, -0.263, 20.362], [7.787, 0.787, 17.681], [4.043, 4.942, 22.324], [7.987, 4.728, 14.823], [5.343, 9.216, 14.664], [2.335, 2.222, 13.852], [5.228, 5.249, 14.408], [2.344, 6.634, 16.663], [0.044, 1.09, 13.724], [6.186, 6.53, 12.18], [4.239, 2.766, 14.924], [2.36, 4.007, 16.775], [9.185, 10.078, 13.437], [7.333, 7.342, 14.96], [6.712, 5.726, 15.428], [2.254, 6.746, 14.468], [0.878, 8.244, 14.645], [7.327, 7.944, 16.967], [2.514, 9.63, 14.441], [7.086, 2.552, 17.448], [2.649, 1.517, 17.33]]}, "run_times": ["melt and quench of 2 cells with the learned potential PET-MAD, 64 runs (161 atoms): 2,026 to 5,312 s each on 4 vCPUs (AMD EPYC, Intel Xeon).", "r²SCAN relaxation, 128 runs (161 atoms): 101 to 1,311 s each on 16 vCPUs (AMD EPYC, Intel Xeon).", "HSE06 single point, 4 runs (161 atoms): 416 to 1,036 s each on 16 vCPUs (AMD EPYC, Intel Xeon)."]}